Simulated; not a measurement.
{"formula": "Zn2P2S6", "space_group": "R-3", "property": "lattice thermal conductivity", "of": {"temperature_K": 300}, "method": {"name": "the phonons' Boltzmann equation with three-phonon, four-phonon and isotope scattering, and wave-like tunnelling between branches, on forces from r²SCAN+rVV10", "program": "The DFT code, phono3py 4.13 and FourPhonon 1.3, with our own scripts for the force constants", "known_error": "In our test of r²SCAN+rVV10 near 300 K on 14 crystals of layers or chains, and none of molecules, it was typically a factor of 1.4 from the measured value, and mostly too high."}, "notes": ["The crystal is taken as perfectly ordered, and any mixing of its elements on one kind of site, as in a solid solution, would usually lower the conductivity, and greatly if their masses differ widely.", "The conductivity is a mean over directions, for the perfect lattice as it is at 0 K, whether or not that survives to this temperature.", "The force constants were fitted to the forces in 142 randomly displaced supercells, with Born charges found by perturbation theory with r²SCAN.", "Across weak bonds the value is the least sure: in three layered crystals, other random supercells moved it by 11 to 24%, and the ratio of the best direction to the worst by up to 37%.", "The strongest bonds set the cubic forces' share, which says little of a loosely held atom.", "The carriers' medians are weighted by the heat that each mode carries, and that of the free path needn't be the product of the other two. These medians follow whichever modes still carry the heat, so more scattering can raise them.", "Branches are counted from the lowest at each wavevector.", "The phonons' mesh has 1,089 wavevectors, and a listed mode's share of the heat is that of all its equivalent wavevectors together. The modes nearest Γ also stand for the longer waves that the mesh misses, so their shares, and those of the lowest frequencies, depend on the mesh.", "Tunnelling between branches is in the conductivity, and is left out of the shares of the heat and of the medians.", "Wavevectors q are in the reciprocal axes of the conventional cell.", "The remaining notes are on the crystal's structure and ground state.", "The gap in r²SCAN+rVV10 is typically 20 to 30% too narrow, by our tests."], "caution": "Some of these results are doubtful; see the notes after them.", "structure": {"cell": {"a": 5.946, "c": 19.301}, "sites": [["Zn", "6c", 0, 0, 0.167], ["P", "6c", 0, 0, 0.4431], ["S", "18f", 0.0009, 0.3315, 0.5827]], "relaxed_in": "r²SCAN+rVV10", "starting_structure": "a calculated one from the Open Quantum Materials Database"}, "values": {"conductivity_W_per_m_K": 1.5, "conductivity_by_axis_W_per_m_K": {"a": 1.6, "b": 1.6, "c": 1.2}, "isotopically_pure_conductivity_W_per_m_K": 1.5, "conductivity_in_100_nm_grains_W_per_m_K": 1.1, "conductivity_by_axis_within_one_100_nm_grain_W_per_m_K": {"a": 1.3, "b": 1.3, "c": 0.57}, "frequency_below_which_heat_is_carried_in_100_nm_grains_cm-1": {"50%": 41, "90%": 150}, "percent_of_heat_by_the_lowest_three_branches_in_100_nm_grains": 69, "lattice_thermal_diffusivity_mm2_per_s": 0.8, "isochoric_heat_capacity_MJ_per_m3_K": 1.81, "heat_carriers": {"median_free_path_nm": 30, "median_speed_km_per_s": 2.9, "median_lifetime_ps": 9.5, "percent_of_heat_capacity_that_carries_half_the_heat": 0.35}, "frequency_below_which_heat_is_carried_cm-1": {"50%": 38, "90%": 119}, "percent_of_heat_by_frequency_cm-1": {"0 to 25": 30, "25 to 50": 43, "50 to 75": 12, "75 to 100": 3, "100 to 125": 3, "125 to 150": 3, "150 to 175": 1, "175 to 200": 1, "200 to 225": 0, "over 225": 5}, "percent_of_heat_by_branch": {"1": 27, "2": 20, "3": 31, "4": 8, "5": 1, "6": 2, "7 to 30": 11}, "modes_that_carry_the_most_heat": [{"branch": 3, "at": "q = (0, 0, 1/3)", "equivalent_wavevectors": 2, "frequency_cm-1": 19, "speed_km_per_s": 3.2, "lifetime_ps": 160, "percent_of_heat": 9.8}, {"branch": 3, "at": "q = (1/11, 0, 0)", "equivalent_wavevectors": 6, "frequency_cm-1": 37, "speed_km_per_s": 6.0, "lifetime_ps": 9.8, "percent_of_heat": 5.7}, {"branch": 3, "at": "q = (1/11, 0, 1/3)", "equivalent_wavevectors": 6, "frequency_cm-1": 38, "speed_km_per_s": 5.8, "lifetime_ps": 9.8, "percent_of_heat": 4.7}, {"branch": 3, "at": "q = (0, 1/11, 1/3)", "equivalent_wavevectors": 6, "frequency_cm-1": 38, "speed_km_per_s": 5.8, "lifetime_ps": 9.7, "percent_of_heat": 4.6}, {"branch": 1, "at": "q = (1/11, 0, 1/3)", "equivalent_wavevectors": 6, "frequency_cm-1": 21, "speed_km_per_s": 2.7, "lifetime_ps": 42, "percent_of_heat": 4.6}, {"branch": 1, "at": "q = (0, 1/11, 1/3)", "equivalent_wavevectors": 6, "frequency_cm-1": 20, "speed_km_per_s": 2.7, "lifetime_ps": 34, "percent_of_heat": 3.5}, {"branch": 2, "at": "q = (1/11, 0, 0)", "equivalent_wavevectors": 6, "frequency_cm-1": 21, "speed_km_per_s": 3.5, "lifetime_ps": 11, "percent_of_heat": 2.2}, {"branch": 3, "at": "q = (1/11, 0, 2/3)", "equivalent_wavevectors": 6, "frequency_cm-1": 41, "speed_km_per_s": 4.3, "lifetime_ps": 9.5, "percent_of_heat": 2.0}], "heat_capacity_weighted_anharmonic_linewidth_percent_of_frequency": 6.8, "cubic_forces_at_classical_thermal_displacements_percent_of_harmonic": 15, "four_phonon_percent_of_heat_carrying_phonons_scattering": 11, "tunnelling_percent_of_conductivity": 15}, "ground_state": {"method": "r²SCAN+rVV10", "program": "dft", "energy_above_hull_meV_per_atom": 0, "magnetic_order": "none"}, "notes_on_the_results": {"notes": ["The conductivity would be 12% higher without four-phonon scattering, and 1% higher in the relaxation-time approximation.", "Our own correction for the longest sound waves, which phono3py's mesh samples poorly, gives 14% of the conductivity.", "The grains' walls are taken to scatter every phonon. The conductivity in grains includes 0.21 W/(m K) of tunnelling, which was calculated again with the walls' scattering added to the modes' widths. The values by axis within one grain include tunnelling.", "Tunnelling isn't calculated again for the mean values without four-phonon scattering and with one isotope of each element, but is held at 0.21 W/(m K).", "By the fitted force constants, the lowest optical mode at Γ is 59 cm⁻¹, moving the atoms mostly along c, with 87% of its kinetic energy on Zn and 13% on S; and the lowest mode of the waves that double the cell, at q = (0, 0, 3/2), is 27 cm⁻¹, moving the atoms mostly perpendicular to c, with 45% of its kinetic energy on S, 40% on Zn and 15% on P. Under 40 cm⁻¹ the fit can be off by tens of cm⁻¹, and can hide a weak instability. A mode can be low because its atoms are heavy, so these shares needn't show which atom is held most loosely.", "At 300 K its phonons are strongly damped. Heat then also shifts their frequencies, which is left out, and can change the value by a third or more.", "A separate calculation of its harmonic spectrum, by frozen waves, found no imaginary mode at its own wavevectors."]}, "run_times": {"this_property": ["Drawing of randomly displaced supercells: 1 s on 4 vCPUs (AMD EPYC).", "r²SCAN+rVV10 single point, 144 runs: from 5 s (30 atoms, 12 k-points) to 34 s (50 atoms, 9 k-points) on 16 vCPUs, summing to 18 min.", "r²SCAN+rVV10 single point, 2 runs (30 atoms, 9 k-points): 10 s each on 4 vCPUs (AMD EPYC).", "r²SCAN DFPT permittivity and Born charges with their ground state (10 atoms, 81 k-points, further k-points of its own for the field's response): 11 s on 16 vCPUs (AMD EPYC).", "phono3py and FourPhonon, phonon Boltzmann transport with three-phonon scattering and randomly sampled four-phonon processes, after a fit of force constants to given forces (10 atoms, 1,089 three-phonon q-points): 3.9 min on 16 vCPUs (AMD EPYC).", "Together these used 6.0 vCPU-hours."]}}